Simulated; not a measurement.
{"formula": "BaMgSn", "space_group": "P4/nmm", "property": "Bader charges", "method": {"name": "r²SCAN, with Bader's analysis of the density", "program": "our DFT code", "known_error": "In our tests on over 100 crystals, our DFT code's and VASP's mean charges of an element differed by 0.01 e in the median, and by about 0.3 e at most, in perchlorates, where our DFT code's match a calculation with all the electrons."}, "notes": ["A Bader charge is not an oxidation state: in a salt it's usually smaller, and in an alloy it also counts how the atoms share the space.", "Our own script averages the atoms' charges, and gives any maximum of the density on a bond between two like atoms of a non-metal or metalloid to those atoms.", "Electrons between the atoms, as in an electride, count as an atom's unless the density has a maximum there.", "The values leave out spin–orbit coupling."], "caution": "The crystal's structure or ground state is in some doubt; see the notes after the results.", "values": {"mean_charges_e": {"Ba": 1.18, "Mg": 1.41, "Sn": -2.58}, "mean_basin_volumes_Å3": {"Ba": 32.6, "Mg": 8.9, "Sn": 58.3}}, "structure": {"origin_choice": 2, "cell": {"a": 4.938, "c": 8.185}, "sites": [["Ba", "2c", 0.25, 0.25, 0.3315], ["Mg", "2a", 0.75, 0.25, 0], ["Sn", "2c", 0.25, 0.25, 0.789]], "relaxed_in": "r²SCAN", "starting_structure": "a calculated one from the Alexandria database"}, "ground_state": {"method": "r²SCAN", "program": "our DFT code", "energy_above_hull_meV_per_atom": 0, "magnetic_order": "none"}, "notes_on_the_results": {"notes": ["The remaining notes are on the crystal's structure and ground state.", "Learned potentials relaxed some other structures of this formula and put them higher, and DFT didn't calculate them, so one may still be lower."]}, "run_times": {"this_property": ["Our DFT code, r²SCAN single point with Bader charges (6 atoms, 432 k-points): 19 s on 4 vCPUs (AMD EPYC)."]}}